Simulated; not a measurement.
{"formula": "Cs2MgVCl6", "space_group": "P-3m1", "property": "relaxed structure and formation energy", "method": {"name": "r²SCAN+U+rVV10 (U = 1 eV on V)", "program": "dft", "known_error": "On oxides and halides with a U in our tests, it missed measured formation enthalpies by 0.03 eV per atom and volumes by 2% on average. Its competing phases and elements may have used any of our builds. Put on one zero, their energies agreed within 0.13 meV per atom in nine of ten, but about one magnetic run in fifty ended in another state."}, "notes": ["A learned potential took the relaxation's first steps, and DFT finished it. No distortion of lower symmetry was looked for, except any that an order of spins or orbitals brings, so the crystal may be unstable against one.", "The hull is built from a list of measured and predicted phases of these elements, in the same method. Most of those were relaxed by a learned potential and then loosely by DFT, which in a few left the potential's cell as it was.", "The energies of the metals with a U, and of O₂, F₂ and Cl₂, each have a shift that is fitted to measured formation enthalpies.", "The formation energy is relative to bcc Cs, hcp Mg, V's fitted energy and Cl₂'s fitted energy.", "Our list of phases has no other structure of this formula, so none was compared.", "Its gap is called direct or indirect in the zone of the magnetic cell, which is twice as large as the crystal's primitive cell and folds its bands.", "In our tests on five chlorides and bromides, the gap in r²SCAN with a U was up to 1.5 eV too narrow.", "r²SCAN+U+rVV10 can choose the wrong magnetic order, or give one to a crystal that really has none."], "values": {"formation_energy_eV_per_atom": -2.126, "energy_above_hull_meV_per_atom": 6, "band_gap_eV": 3.48, "gap_is_direct": true, "least_direct_gap_eV": 3.48, "density_g_per_cm3": 3.38, "volume_Å3_per_atom": 27.23, "magnetic_order": "antiferromagnetic", "kind_of_order_is_decided_in_this_method": true, "net_moment_μB_per_formula_unit": 0.0, "dimensions_of_bonding": 3, "is_polar": false, "nearest_neighbours_Å": {"Mg–Cl": 2.49, "V–Cl": 2.49, "Cs–Cl": 3.59}, "neighbours": {"Cs": "12 Cl (6 at 3.59, 3 at 3.72 and 3 at 3.77 Å) [CsCl₁₂ anticuboctahedron]", "Mg": "6 Cl at 2.49 Å [MgCl₆ octahedron, angles 86 to 94°]", "V": "6 Cl at 2.49 Å [VCl₆ octahedron, angles 87 to 93°]", "Cl": "1 V at 2.49 Å, 1 Mg at 2.49 Å and 4 Cs (2 at 3.59, 1 at 3.72 and 1 at 3.77 Å)"}, "shortest_distances_of_other_pairs_Å": {"Mg–V": 3.05}, "lowest_mixture_of_other_formulas": [{"formula": "CsMgCl3", "space_group": "P6_3/mmc", "share_of_atoms": 0.5, "formation_energy_eV_per_atom": -2.285, "structure_is_from": "the Materials Project"}, {"formula": "CsVCl3", "space_group": "P6_3/mmc", "share_of_atoms": 0.5, "formation_energy_eV_per_atom": -1.98, "structure_is_from": "the Materials Project"}], "energy_above_that_mixture_meV_per_atom": 6}, "structure": {"cell": {"a": 7.178, "c": 6.103}, "sites": [["Cs", "2d", "1/3", "2/3", 0.2553], ["Mg", "1a", 0, 0, 0], ["V", "1b", 0, 0, 0.5], ["Cl", "6i", 0.1586, 0.8414, 0.7498]], "relaxed_in": "r²SCAN+U+rVV10 (U = 1 eV on V)", "before_relaxation": {"source": "a calculated one, made by putting other elements into a structure from the Materials Project or the Crystallography Open Database and relaxing it with the learned potential PET-OMat", "space_group": "P-3m1", "cell": {"a": 7.443, "c": 6.197}, "sites": [["Cs", "2d", "1/3", "2/3", 0.2599], ["Mg", "1a", 0, 0, 0], ["V", "1b", 0, 0, 0.5], ["Cl", "6i", 0.1527, 0.8473, 0.7467]]}}, "notes_on_the_results": {"notes": ["Through its 6 Cl, Mg shares faces with 2 V. Through its 6 Cl, V shares faces with 2 Mg. That count leaves out Cs.", "Occupations of the d shells' natural orbitals, out of 1 for each spin, with U = 1 eV on V: V, majority 0.99 × 3, 0.16 × 2 and minority 0.13 × 2, 0.04 × 3."]}, "run_times": {"relaxation_and_ground_state": ["r²SCAN+U+rVV10 single point, 4 runs (spin-polarised): from 9 s (10 atoms, 36 k-points, light settings) to 15 s (20 atoms, 18 k-points, light settings) on 4 vCPUs (Intel Xeon), summing to 49 s.", "r²SCAN+U+rVV10 single point, 5 runs (spin-polarised): from 8 s (10 atoms, 6×6×6 k-mesh) to 13 s (20 atoms, 108 k-points) on 16 vCPUs, summing to 55 s.", "r²SCAN+U+rVV10 relaxation (10 atoms, 36 k-points, spin-polarised, 5 steps): 13 s on 16 vCPUs (Intel Xeon).", "r²SCAN+U+rVV10 single point (10 atoms, 36 k-points, light settings): 9 s on 4 vCPUs (Intel Xeon).", "r²SCAN+U+rVV10 single point with band energies, 2 runs (20 atoms, 108 k-points, spin-polarised): 21 s (bands at 46 k-points) and 22 s (bands at 47 k-points) on 16 vCPUs (AMD EPYC).", "Together these used 33 vCPU-minutes."]}}